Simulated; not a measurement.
{"formula": "C13H12O4", "space_group": "P2_1", "property": "orbital make-up of the electronic states", "method": {"name": "r²SCAN+rVV10, with Löwdin's projections of the states", "program": "our DFT code", "known_error": "In our tests on 61 crystals, our DFT code and VASP agreed within 0.05 eV on a centre and 1 point on a share nine times in ten, but another choice of orbitals often changes a share by 10 to 60% of itself, and typically moves a centre by 0.1 eV, or by 0.3 for an early metal's d and 0.7 for a metal's p."}, "notes": ["Our DFT code projects the states on free atoms' orbitals, made orthogonal by Löwdin's method, and our own script averages over energy, so counts and shares are approximate.", "A shell's centre is the mean energy of the middle 80% of its filled states, over all its element's atoms, and its marks are the means around their 10% and 90% points. Its count includes its share of the bonds, so a formally empty shell has one too.", "What a shell has below the lowest energy that is counted, as in the 2s bands of N, O and F, is left out, so its count can be short.", "Energies are from the valence-band top, and states are counted down to −12 eV. A shell may have gaps between its marks, so its centre is a mean and needn't be a level. Weight in a distant band can pull a mark far out, and the centre too.", "The shares of the highest filled and the lowest empty state are means over any states that are degenerate with them. Those within 0.3 eV can differ, since a flatter band nearby can outweigh that state.", "The rest of the states lies in shells that aren't named, such as most elements' outer s, or in no orbital, as between the atoms.", "The remaining notes are on the crystal's structure and ground state.", "In a crystal of molecules, the gap in r²SCAN+rVV10 was typically 35 to 45% narrower than by G₀W₀ in our tests."], "structure": {"cell": {"a": 9.63, "b": 4.61, "c": 11.672, "beta": 99.41}, "sites": [["C", "2a", 0.0516, -0.0201, 0.2902], ["C", "2a", 0.116, 0.1541, 0.3968], ["C", "2a", 0.163, 1, 0.0476], ["C", "2a", 0.1818, 0.8387, 0.2533], ["C", "2a", 0.2086, 0.1575, 0.9595], ["C", "2a", 0.2387, 0.0059, 0.1603], ["C", "2a", 0.2417, 0.9719, 0.4493], ["C", "2a", 0.2791, 0.8086, 0.6383], ["C", "2a", 0.331, 0.3231, 0.983], ["C", "2a", 0.3623, 0.1669, 0.1829], ["C", "2a", 0.3575, 0.1407, 0.5208], ["C", "2a", 0.3758, 0.0528, 0.6309], ["C", "2a", 0.4082, 0.3249, 0.0945], ["H", "2a", -0.0022, 0.1214, 0.2216], ["H", "2a", 0.0437, 0.1942, 0.4574], ["H", "2a", 0.0679, 0.8697, 0.0289], ["H", "2a", 0.1314, 0.3646, 0.6846], ["H", "2a", 0.1549, 0.3619, 0.3712], ["H", "2a", 0.1567, 0.6172, 0.223], ["H", "2a", 0.1496, 0.1491, 0.872], ["H", "2a", 0.3657, 0.4494, 0.9147], ["H", "2a", 0.4103, 0.3145, 0.4829], ["H", "2a", 0.423, 0.1663, 0.2697], ["H", "2a", 0.4478, 0.1357, 0.7043], ["H", "2a", 0.5054, 0.4474, 0.1118], ["O", "2a", 0.0422, 0.2625, 0.6825], ["O", "2a", 0.2028, 0.7604, 0.5322], ["O", "2a", 0.2652, 0.6593, 0.7212], ["O", "2a", 0.2859, 0.8199, 0.3582]], "relaxed_in": "r²SCAN+rVV10", "starting_structure": "a measured one from the Crystallography Open Database"}, "values": {"filled_shells": {"C 2p": {"electrons_per_atom": 2.7, "centre_eV": -4.81, "lower_mark_eV": -9.4, "upper_mark_eV": -1.0}, "H 1s": {"electrons_per_atom": 0.7, "centre_eV": -5.61, "lower_mark_eV": -9.8, "upper_mark_eV": -2.4}, "O 2p": {"electrons_per_atom": 4.5, "centre_eV": -4.02, "lower_mark_eV": -8.7, "upper_mark_eV": -1.1}}, "shares_within_0.3_eV_of_the_valence_band_top_percent": {"C 2p": 89, "O 2p": 7, "H 1s": 2, "the rest": 1}, "shares_within_0.3_eV_of_the_conduction_band_bottom_percent": {"C 2p": 76, "O 2p": 18, "H 1s": 1, "the rest": 5}, "shares_of_the_highest_filled_state_percent": {"C 2p": 91, "O 2p": 6, "H 1s": 2, "the rest": 1}, "shares_of_the_lowest_empty_state_percent": {"C 2p": 76, "O 2p": 18, "H 1s": 1, "the rest": 5}}, "ground_state": {"method": "r²SCAN+rVV10", "program": "our DFT code", "energy_above_hull_meV_per_atom": 225, "magnetic_order": "none"}, "notes_on_the_results": {"notes": ["The remaining notes are on the crystal's structure and ground state.", "Its volume ends 8% smaller than in the measured structure from which it began. The calculation leaves out thermal and zero-point expansion."]}, "run_times": {"this_property": ["Our DFT code, r²SCAN+rVV10 single point with density of states (58 atoms, 54 k-points, 360-point k-mesh for the density of states): 2.8 min on 16 vCPUs (AMD EPYC)."]}}